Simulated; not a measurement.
{"series": "recombinative desorption, as the cover of the other sites changes (reaction: H* + H* → H₂(g); crystal: Si; face: (001)-2×1 in a cell of four dimers; at neighbouring atoms of two dimers in one row (Si–H and Si–H))", "what_changes": "the cover of the other sites", "about": "These values are gathered from the members' own records, and the series may have further members that aren't given here. A pair of members is compared in the methods that have both. The methods disagree on it if two put it in opposite orders, each by more than any stated margin, and it's otherwise too close to tell if one is within that margin. Signs are counted likewise. A percentage is null where the mean size is within the margin. Agreement between methods doesn't show that they're right.", "quantities": [{"quantity": "the barrier from the lowest earlier minimum on the surface to the saddle, in eV", "methods_and_checks": ["Plane-wave PAW DFT on slabs in the DFT code, with no zero-point terms. A learned potential proposed the structures, r²SCAN+rVV10 converged them, and any other method is a single point on those. This sort of step missed our check against measurements. Against 6 measured barriers to the desorption of H₂ from Si, Ge and diamond, and of HCl and HBr from Ge, with zero-point terms added and the lowest of our mechanisms for each, r²SCAN+rVV10 was off by 0.33 eV on average (15% of their mean size), and too high in 4. On the same structures the error was 0.34 eV (15%) in HSE06-D3(BJ), 0.43 eV (19%) in rev-vdW-DF2, 0.49 eV (21%) in RPBE. Of 8 differences over 0.3 eV between those cases, r²SCAN+rVV10 had the right sign in 8, and was off by 0.63 eV (39%) on average. Most of the references rest on desorption peaks with an assumed prefactor, and are uncertain by about 15%. The largest misses, on diamond, are each for one mechanism. RPBE has no dispersion term, so can put a state that dispersion binds, as it does a large adsorbed molecule, far too high. The methods' agreement is therefore also counted without it."], "members": [{"member": "H", "r²SCAN+rVV10": 2.34, "HSE06-D3(BJ)": 2.32, "rev-vdW-DF2": 2.09, "RPBE": 2.13}, {"member": "none", "note": "Its own record lists a doubt. In one of its states a bare dimer is flat, and the methods disagree on what that costs.", "r²SCAN+rVV10": 2.26, "HSE06-D3(BJ)": 2.23, "rev-vdW-DF2": 2.01, "RPBE": 2.06}], "agreement": {"margin": 0.03, "all methods but RPBE": {"on_each_member's_sign": {"agree": 2, "disagree": 0}, "on_each_pair's_order": {"agree": 1, "disagree": 0}}, "all methods": {"on_each_member's_sign": {"agree": 2, "disagree": 0}, "on_each_pair's_order": {"agree": 1, "disagree": 0}}, "HSE06-D3(BJ) against r²SCAN+rVV10": {"on_each_member's_sign": {"agree": 2, "disagree": 0}, "on_each_pair's_order": {"agree": 1, "disagree": 0}, "mean_difference": -0.025, "mean_absolute_difference_as_percent_of_the_mean_size": 1.1, "mean_absolute_difference_in_changes_between_members_as_percent_of_their_mean_size": 12.5}, "rev-vdW-DF2 against r²SCAN+rVV10": {"on_each_member's_sign": {"agree": 2, "disagree": 0}, "on_each_pair's_order": {"agree": 1, "disagree": 0}, "mean_difference": -0.25, "mean_absolute_difference_as_percent_of_the_mean_size": 10.9, "mean_absolute_difference_in_changes_between_members_as_percent_of_their_mean_size": 0.0}, "RPBE against r²SCAN+rVV10": {"on_each_member's_sign": {"agree": 2, "disagree": 0}, "on_each_pair's_order": {"agree": 1, "disagree": 0}, "mean_difference": -0.205, "mean_absolute_difference_as_percent_of_the_mean_size": 8.9, "mean_absolute_difference_in_changes_between_members_as_percent_of_their_mean_size": 12.5}}}, {"quantity": "the largest rise on the whole way from the reactants to the products, any desorption included, in eV", "methods_and_checks": ["Plane-wave PAW DFT on slabs in the DFT code, with no zero-point terms. A learned potential proposed the structures, r²SCAN+rVV10 converged them, and any other method is a single point on those. This sort of step missed our check against measurements. Against 6 measured barriers to the desorption of H₂ from Si, Ge and diamond, and of HCl and HBr from Ge, with zero-point terms added and the lowest of our mechanisms for each, r²SCAN+rVV10 was off by 0.33 eV on average (15% of their mean size), and too high in 4. On the same structures the error was 0.34 eV (15%) in HSE06-D3(BJ), 0.43 eV (19%) in rev-vdW-DF2, 0.49 eV (21%) in RPBE. Of 8 differences over 0.3 eV between those cases, r²SCAN+rVV10 had the right sign in 8, and was off by 0.63 eV (39%) on average. Most of the references rest on desorption peaks with an assumed prefactor, and are uncertain by about 15%. The largest misses, on diamond, are each for one mechanism. RPBE has no dispersion term, so can put a state that dispersion binds, as it does a large adsorbed molecule, far too high. The methods' agreement is therefore also counted without it."], "members": [{"member": "H", "r²SCAN+rVV10": 2.34, "HSE06-D3(BJ)": 2.33, "rev-vdW-DF2": 2.25, "RPBE": 2.13}, {"member": "none", "note": "Its own record lists a doubt. In one of its states a bare dimer is flat, and the methods disagree on what that costs.", "r²SCAN+rVV10": 2.26, "HSE06-D3(BJ)": 2.23, "rev-vdW-DF2": 2.01, "RPBE": 2.06}], "agreement": {"margin": 0.03, "all methods but RPBE": {"on_each_member's_sign": {"agree": 2, "disagree": 0}, "on_each_pair's_order": {"agree": 1, "disagree": 0}}, "all methods": {"on_each_member's_sign": {"agree": 2, "disagree": 0}, "on_each_pair's_order": {"agree": 1, "disagree": 0}}, "HSE06-D3(BJ) against r²SCAN+rVV10": {"on_each_member's_sign": {"agree": 2, "disagree": 0}, "on_each_pair's_order": {"agree": 1, "disagree": 0}, "mean_difference": -0.02, "mean_absolute_difference_as_percent_of_the_mean_size": 0.9, "mean_absolute_difference_in_changes_between_members_as_percent_of_their_mean_size": 25.0}, "rev-vdW-DF2 against r²SCAN+rVV10": {"on_each_member's_sign": {"agree": 2, "disagree": 0}, "on_each_pair's_order": {"agree": 1, "disagree": 0}, "mean_difference": -0.17, "mean_absolute_difference_as_percent_of_the_mean_size": 7.4, "mean_absolute_difference_in_changes_between_members_as_percent_of_their_mean_size": 200.0}, "RPBE against r²SCAN+rVV10": {"on_each_member's_sign": {"agree": 2, "disagree": 0}, "on_each_pair's_order": {"agree": 1, "disagree": 0}, "mean_difference": -0.205, "mean_absolute_difference_as_percent_of_the_mean_size": 8.9, "mean_absolute_difference_in_changes_between_members_as_percent_of_their_mean_size": 12.5}}}, {"quantity": "the reaction energy, in eV", "methods_and_checks": ["Plane-wave PAW DFT on slabs in the DFT code, with no zero-point terms. A learned potential proposed the structures, r²SCAN+rVV10 converged them, and any other method is a single point on those. This sort of step missed our check against measurements. Against 6 measured barriers to the desorption of H₂ from Si, Ge and diamond, and of HCl and HBr from Ge, with zero-point terms added and the lowest of our mechanisms for each, r²SCAN+rVV10 was off by 0.33 eV on average (15% of their mean size), and too high in 4. On the same structures the error was 0.34 eV (15%) in HSE06-D3(BJ), 0.43 eV (19%) in rev-vdW-DF2, 0.49 eV (21%) in RPBE. Of 8 differences over 0.3 eV between those cases, r²SCAN+rVV10 had the right sign in 8, and was off by 0.63 eV (39%) on average. Most of the references rest on desorption peaks with an assumed prefactor, and are uncertain by about 15%. The largest misses, on diamond, are each for one mechanism. RPBE has no dispersion term, so can put a state that dispersion binds, as it does a large adsorbed molecule, far too high. The methods' agreement is therefore also counted without it."], "members": [{"member": "H", "r²SCAN+rVV10": 2.31, "HSE06-D3(BJ)": 2.33, "rev-vdW-DF2": 2.25, "RPBE": 2.09}, {"member": "none", "note": "Its own record lists a doubt. In one of its states a bare dimer is flat, and the methods disagree on what that costs.", "r²SCAN+rVV10": 1.97, "HSE06-D3(BJ)": 1.86, "rev-vdW-DF2": 1.52, "RPBE": 1.38}], "agreement": {"margin": 0.03, "all methods but RPBE": {"on_each_member's_sign": {"agree": 2, "disagree": 0}, "on_each_pair's_order": {"agree": 1, "disagree": 0}}, "all methods": {"on_each_member's_sign": {"agree": 2, "disagree": 0}, "on_each_pair's_order": {"agree": 1, "disagree": 0}}, "HSE06-D3(BJ) against r²SCAN+rVV10": {"on_each_member's_sign": {"agree": 2, "disagree": 0}, "on_each_pair's_order": {"agree": 1, "disagree": 0}, "mean_difference": -0.045, "mean_absolute_difference_as_percent_of_the_mean_size": 3.0, "mean_absolute_difference_in_changes_between_members_as_percent_of_their_mean_size": 38.2}, "rev-vdW-DF2 against r²SCAN+rVV10": {"on_each_member's_sign": {"agree": 2, "disagree": 0}, "on_each_pair's_order": {"agree": 1, "disagree": 0}, "mean_difference": -0.255, "mean_absolute_difference_as_percent_of_the_mean_size": 11.9, "mean_absolute_difference_in_changes_between_members_as_percent_of_their_mean_size": 114.7}, "RPBE against r²SCAN+rVV10": {"on_each_member's_sign": {"agree": 2, "disagree": 0}, "on_each_pair's_order": {"agree": 1, "disagree": 0}, "mean_difference": -0.405, "mean_absolute_difference_as_percent_of_the_mean_size": 18.9, "mean_absolute_difference_in_changes_between_members_as_percent_of_their_mean_size": 108.8}}}]}